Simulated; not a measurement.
{"formula": "ZrO2", "space_group": "P4_2/nmc", "property": "the electronic and static permittivities, Born charges and optical vibrations at Γ", "method": {"name": "the dielectric response, starting from the crystal as relaxed in LDA", "program": "our DFT code", "run_in": "LDA", "as_run": ["Our DFT code calculated the response to a field and the vibrations at Γ by perturbation theory in LDA, for the relaxed crystal."], "by_quantity": ["birefringence: LDA, of the electrons alone, at long wavelengths; in size", "refractive index: LDA, of the electrons alone, at long wavelengths"], "in_general": "Perturbation theory gives the electronic permittivity and, except in most magnets, the Born charges. Where it can't take the ground state's functional, another stands in. Harmonic vibrations give the ions' part. Against measurements, r²SCAN's electronic permittivity was typically 5% off (HSE06's 2%), at worst 31% high or 66% low, and the top frequency 3%. Across 120 crystals, r²SCAN's static permittivity was typically 4% off below 20, and 21% above. Our DFT code gives the electrons' response and force constants. A repeat uses VASP. Our own scripts take slopes where runs give only forces or Berry phases, impose symmetry and sum rules, find the modes, and apply Gonze and Lee's formulas."}, "notes": ["Our DFT code calculated the response to a field and the vibrations at Γ by perturbation theory in LDA, for the relaxed crystal."], "structure": {"origin_choice": 2, "cell": {"a": 3.557, "c": 5.112}, "sites": [["Zr", "2a", 0.75, 0.25, 0.75], ["O", "4d", 0.25, 0.25, 0.0431]], "relaxed_in": "LDA", "starting_structure": "a calculated one from the Materials Project"}, "values": {"electronic_permittivity": 5.6, "static_permittivity": 40.4, "refractive_index": 2.365, "birefringence": 0.11, "lowest_optical_vibration_at_Γ_in_cm⁻¹": 143, "highest_vibration_at_Γ_without_the_longitudinal_shift_in_cm⁻¹": 661, "highest_vibration_at_Γ_with_the_longitudinal_shift_in_cm⁻¹": 728}, "notes_on_the_results": {"notes": ["Electronic permittivity ε∞, with the ions held: 5.77 in the plane of a and b and 5.25 along c, with a mean of 5.60. Well below the gap and above the vibrations, the mean gives a refractive index of 2.365, and the birefringence is 0.110, with the lower index for a field along c.", "Born charges in e, as means over directions: Zr +5.52, O −2.76 (principal values −3.55, −2.54 and −2.19).", "Static permittivity, with the ions free and the cell held: 50.6 in the plane of a and b and 20.1 along c, with a mean of 40.4. Of the 34.8 that the ions add to the mean, 25.0 comes from the vibration at 145 cm⁻¹ (kinetic energy 86% O and 14% Zr), 4.95 from that at 334 cm⁻¹ (74% O and 26% Zr) and 4.87 from that at 441 cm⁻¹ (88% O and 12% Zr). The polar vibrations' mean frequency, weighted by what each adds and taken over inverse squares, is 166 cm⁻¹.", "Optical vibrations at Γ, without the longitudinal shift, in cm⁻¹: 143 (×2), 145* (×2), 267, 322, 334*, 441* (×2), 462 (×2), 599, 648 (×2), 661. Those marked * are infrared-active. The lowest one's kinetic energy is 98% Zr, and the highest one's 100% O. With the field that a long polar wave brings, the highest frequency in any direction is 728 cm⁻¹, and that vibration's kinetic energy is 78% O and 22% Zr."]}, "run_times": {"this_calculation": ["Our DFT code, LDA DFPT Γ-point phonons, permittivity and Born charges with their ground state (6 atoms, 150 k-points, 600-point k-mesh for the field's response in a reduced basis): 61 s on 4 vCPUs (Intel Xeon)."]}}